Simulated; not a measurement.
{"material": "Hf₄CuSi₄ on SiGe(001)", "family": "metallic compounds on silicon and germanium", "design": {"semiconductor": "SiGe", "face": "(001)", "contact": "Hf4CuSi4"}, "name": "Hf₄CuSi₄ on SiGe(001)", "semiconductor": "SiGe", "semiconductor_face": "(001)", "contact": "Hf4CuSi4", "contact_structure": "relaxed from COD 7213544", "contact_space_group": "C2/m", "spin": "none, so any magnetic order is left out", "terminating_element": null, "segregated_element": null, "method": "Periodic cells of alternating semiconductor and contact, each with two interfaces and its own orientation of the contact, which takes the strain. The learned potential PET-MAD chose each cell's endings and arrangement. Our DFT code then relaxed all but the semiconductor's middle in r²SCAN (PAW, 480 eV). A barrier joins r²SCAN's Fermi level to the bulk's HSE06 band edges through the electrostatic potential in that middle, with spin–orbit coupling in the valence edge. It and the interface energy are means of the cell's two interfaces. The interface energy is against the bulk semiconductor and the strained contact, whose strain energy is the learned potential's, at the chemical potentials given, which are in the middle of any range that is left free, and against the pure element for any added atoms. That with no reservoir has each cell at the potentials that favour it least, of those that the two crystals allow. A relaxation has settled once its forces are under 0.12 eV/Å and the next step promises under 0.03 eV, or once they are under 0.35 eV/Å and two steps have gained under 0.03 eV.", "check_against_measurements": {"summary": "This method failed its comparison with measurements on such contacts. Against published barriers of 12 compound contacts on Si and Ge, half of them sputtered nitrides and most with one reading, it was 0.30 eV off (root mean square). The difference between two contacts was 0.36 eV off, which is worse than the 0.26 eV of predicting none, and had the right sign in only 7 of 18 pairs that differ by 0.2 eV or more. Three of the nitrides, including the worst miss, had an amorphous layer at the interface, which the calculation lacks, but it fails without them too. SiGe and interface energies are unchecked. So these values are this method's, and aren't known to be a real contact's.", "properties": {}}, "notes": ["every interface is clean and at 0 K; the search lets the outer 3 to 4 Å of each crystal mix, which for a reactive metal can take up most or all of the contact, as that may be only 11 Å thick", "the search is short and can miss the lowest arrangement, and the barriers have no image lowering or band bending", "the k-mesh is shifted to leave out the zone's centre, so states at a band's very edge aren't sampled; a negative barrier means that the Fermi level lies in the band, and its size is rough", "VASP supplied the band edges' small steps from the k-mesh to the true extrema, and the spin–orbit shift", "SiGe is an ordered crystal, which stands for the alloy with equal parts"], "caution": "Some of these results are doubtful; see the notes after them.", "electron_barrier_eV": 0.47, "hole_barrier_eV": 0.57, "hse06_band_gap_eV": 1.03, "interface_energy_J_per_m2": -0.0, "interface_energy_with_no_reservoir_J_per_m2": 1.81, "values_are": "means over the cells", "cells_without_a_result": 0, "barrier_standard_error_eV": 0.14, "barrier_standard_error_is": "from the 0.14 eV by which such a contact's cells usually scatter", "chemical_potentials_against_the_elements_eV": {"Si": 0.01, "Ge": 0.01, "Hf": -0.89, "Cu": -3.62}, "cells": [{"contact_face": "(001)", "contact_strains_percent": [6.8, -4.5], "area_angstrom2": 92.2, "formula": "Cu5Ge45Hf43Si87", "electron_barrier_eV": 0.47, "hole_barrier_eV": 0.57, "interface_energy_J_per_m2": -0.0, "rough_electron_barriers_at_the_semiconductors_upper_and_lower_faces_from_the_field_in_its_middle_eV": [0.41, 0.52], "depth_of_the_deepest_atom_whose_bonding_differs_from_the_bulks_angstrom": 4.2, "k_mesh": [4, 2, 1], "largest_force_eV_per_angstrom": 0.07, "relaxation_settled": true, "thickest_mixed_layer_angstrom": 1.5, "contact_atoms": 88, "contact_atoms_over_3.6_angstrom_from_the_semiconductors": 59, "structure_from_the_learned_potential": {"lattice_angstrom": [[7.841, 0.0, 0.0], [0.0, 11.762, 0.0], [1.053, 3.134, 37.064]], "species": ["Hf", "Si", "Si", "Hf", "Si", "Hf", "Hf", "Si", "Hf", "Si", "Hf", "Hf", "Si", "Hf", "Si", "Si", "Hf", "Hf", "Si", "Si", "Ge", "Si", "Ge", "Ge", "Hf", "Si", "Si", "Si", "Si", "Si", "Si", "Ge", "Ge", "Ge", "Ge", "Ge", "Ge", "Si", "Si", "Si", "Si", "Si", "Si", "Ge", "Ge", "Ge", "Ge", "Ge", "Ge", "Si", "Si", "Si", "Si", "Si", "Si", "Ge", "Ge", "Ge", "Ge", "Ge", "Ge", "Si", "Si", "Si", "Si", "Si", "Si", "Ge", "Ge", "Ge", "Ge", "Ge", "Ge", "Si", "Si", "Si", "Si", "Si", "Si", "Ge", "Ge", "Ge", "Ge", "Ge", "Ge", "Si", "Si", "Si", "Si", "Si", "Si", "Ge", "Ge", "Ge", "Ge", "Ge", "Ge", "Si", "Si", "Si", "Si", "Si", "Si", "Ge", "Ge", "Ge", "Ge", "Ge", "Hf", "Ge", "Si", "Hf", "Si", "Si", "Si", "Hf", "Si", "Hf", "Si", "Si", "Si", "Hf", "Si", "Hf", "Hf", "Si", "Hf", "Si", "Hf", "Hf", "Si", "Si", "Si", "Hf", "Hf", "Si", "Si", "Si", "Si", "Si", "Hf", "Hf", "Hf", "Hf", "Hf", "Hf", "Hf", "Hf", "Hf", "Hf", "Si", "Si", "Si", "Si", "Si", "Cu", "Cu", "Cu", "Cu", "Cu", "Si", "Si", "Si", "Si", "Si", "Hf", "Hf", "Hf", "Hf", "Hf", "Hf", "Hf", "Hf", "Hf", "Hf", "Si", "Si", "Si", "Si", "Si"], "cartesian_positions_angstrom": [[6.674, 6.717, -13.567], [0.186, 2.479, -13.615], [6.471, 9.521, -13.582], [1.984, 4.39, -13.514], [4.829, 4.838, -13.555], [5.074, 2.046, -13.546], [0.401, 11.422, -13.537], [3.285, 0.095, -13.537], [3.501, 9.098, -13.46], [1.704, 7.186, -13.424], [6.824, 4.146, -11.88], [2.062, 1.749, -11.802], [5.572, 8.381, -11.756], [5.262, 11.102, -11.756], [7.015, 1.353, -11.77], [3.911, 3.782, -11.622], [3.762, 6.448, -11.544], [0.406, 8.845, -11.559], [2.308, 10.838, -11.561], [1.048, 5.935, -11.483], [6.774, 6.633, -10.533], [3.686, 9.091, -10.471], [4.456, 1.682, -10.444], [0.15, 2.751, -9.918], [0.221, 11.558, -9.927], [6.026, 9.808, -9.41], [2.603, 5.883, -9.109], [1.827, 9.526, -9.105], [2.235, 1.839, -9.036], [5.103, 5.953, -8.91], [6.04, 2.004, -8.734], [2.056, 3.922, -7.735], [5.765, 7.963, -7.722], [5.986, 11.641, -7.618], [1.992, 11.6, -7.648], [1.917, 7.69, -7.612], [5.832, 4.048, -7.543], [3.972, -0.035, -6.281], [3.894, 3.919, -6.192], [3.875, 7.88, -6.236], [0.055, -0.018, -6.2], [0.054, 3.961, -6.298], [-0.087, 7.816, -6.3], [3.921, 1.96, -4.852], [3.921, 5.881, -4.852], [3.921, 9.802, -4.852], [0.0, 1.96, -4.852], [0.0, 5.881, -4.852], [0.0, 9.802, -4.852], [5.881, 9.802, -3.465], [5.881, 1.96, -3.465], [5.881, 5.881, -3.465], [1.96, 9.802, -3.465], [1.96, 1.96, -3.465], [1.96, 5.881, -3.465], [5.881, 0.0, -2.079], [5.881, 3.921, -2.079], [5.881, 7.841, -2.079], [1.96, 0.0, -2.079], [1.96, 3.921, -2.079], [1.96, 7.841, -2.079], [0.0, 7.841, -0.693], [0.0, 0.0, -0.693], [0.0, 3.921, -0.693], [3.921, 7.841, -0.693], [3.921, 0.0, -0.693], [3.921, 3.921, -0.693], [0.0, 9.802, 0.693], [0.0, 1.96, 0.693], [0.0, 5.881, 0.693], [3.921, 9.802, 0.693], [3.921, 1.96, 0.693], [3.921, 5.881, 0.693], [1.96, 5.881, 2.079], [1.96, 9.802, 2.079], [1.96, 1.96, 2.079], [5.881, 5.881, 2.079], [5.881, 9.802, 2.079], [5.881, 1.96, 2.079], [1.96, 7.841, 3.465], [1.96, 0.0, 3.465], [1.96, 3.921, 3.465], [5.881, 7.841, 3.465], [5.881, 0.0, 3.465], [5.881, 3.921, 3.465], [3.921, 3.921, 4.852], [3.921, 7.841, 4.852], [3.921, 0.0, 4.852], [7.841, 3.921, 4.852], [7.841, 7.841, 4.852], [7.841, 0.0, 4.852], [3.958, 5.891, 6.288], [3.92, 9.775, 6.266], [3.962, 1.967, 6.185], [7.769, 5.863, 6.301], [7.816, 9.801, 6.159], [7.886, 1.978, 6.241], [1.944, 6.047, 7.583], [5.945, 9.631, 7.615], [1.868, 9.739, 7.574], [2.071, 2.034, 7.667], [5.874, 2.069, 7.63], [5.843, 5.824, 7.849], [5.77, 11.7, 8.789], [1.612, 11.642, 8.981], [2.079, 4.274, 9.139], [1.648, 7.896, 9.115], [6.172, 7.805, 9.272], [0.091, 2.081, 9.436], [5.559, 3.863, 9.36], [3.904, 8.486, 9.745], [3.514, 2.116, 10.043], [3.752, 11.027, 10.016], [0.198, 4.614, 10.706], [6.871, 11.84, 10.952], [0.208, 7.218, 11.596], [1.482, 2.829, 11.74], [3.293, 4.854, 11.796], [0.017, 9.856, 11.745], [3.066, 7.589, 11.794], [6.009, 5.422, 11.787], [1.705, 0.152, 11.846], [4.603, 0.573, 11.882], [4.928, 9.552, 11.962], [6.345, 2.615, 11.894], [2.083, 6.485, 13.662], [0.285, 4.592, 13.624], [6.872, 8.808, 13.66], [3.416, 2.254, 13.647], [1.882, 9.253, 13.653], [0.511, 1.802, 13.674], [3.633, 11.191, 13.708], [5.206, 4.197, 13.695], [4.989, 6.964, 13.728], [6.57, 11.62, 13.726], [3.057, 7.661, 15.516], [6.216, 5.321, 15.516], [4.626, 0.622, 15.514], [-0.041, 9.998, 15.518], [1.489, 2.967, 15.499], [4.882, 9.574, 15.548], [0.19, 7.216, 15.54], [6.426, 2.537, 15.532], [1.721, 0.179, 15.542], [3.285, 4.882, 15.543], [0.297, 4.577, 17.322], [3.428, 2.231, 17.312], [1.874, 9.282, 17.329], [5.004, 6.934, 17.324], [6.577, 11.634, 17.313], [2.149, 6.596, 17.437], [5.283, 4.246, 17.427], [3.719, 11.304, 17.426], [6.86, 8.948, 17.432], [0.578, 1.893, 17.423], [0.085, 7.227, 18.611], [3.223, 4.871, 18.607], [1.652, 0.165, 18.602], [4.786, 9.579, 18.606], [6.36, 2.516, 18.601], [2.72, 10.204, 19.785], [5.856, 7.862, 19.777], [4.296, 3.139, 19.766], [7.429, 0.789, 19.781], [1.155, 5.496, 19.771], [4.573, 0.458, 19.883], [7.714, 9.869, 19.896], [6.138, 5.167, 19.88], [1.439, 2.805, 19.883], [2.999, 7.522, 19.89], [0.005, 7.233, 21.656], [3.161, 4.855, 21.644], [1.596, 0.15, 21.67], [4.682, 9.59, 21.684], [6.266, 2.515, 21.662], [1.829, 9.148, 21.721], [4.932, 6.794, 21.679], [3.378, 2.072, 21.692], [6.488, 11.493, 21.703], [0.226, 4.424, 21.678]]}, "structure_relaxed_in_r2scan": {"lattice_angstrom": [[7.841, 0.0, 0.0], [0.0, 11.762, 0.0], [1.08, 3.124, 37.176]], "species": ["Hf", "Si", "Si", "Hf", "Si", "Hf", "Hf", "Si", "Hf", "Si", "Hf", "Hf", "Si", "Hf", "Si", "Si", "Hf", "Hf", "Si", "Si", "Ge", "Si", "Ge", "Ge", "Hf", "Si", "Si", "Si", "Si", "Si", "Si", "Ge", "Ge", "Ge", "Ge", "Ge", "Ge", "Si", "Si", "Si", "Si", "Si", "Si", "Ge", "Ge", "Ge", "Ge", "Ge", "Ge", "Si", "Si", "Si", "Si", "Si", "Si", "Ge", "Ge", "Ge", "Ge", "Ge", "Ge", "Si", "Si", "Si", "Si", "Si", "Si", "Ge", "Ge", "Ge", "Ge", "Ge", "Ge", "Si", "Si", "Si", "Si", "Si", "Si", "Ge", "Ge", "Ge", "Ge", "Ge", "Ge", "Si", "Si", "Si", "Si", "Si", "Si", "Ge", "Ge", "Ge", "Ge", "Ge", "Ge", "Si", "Si", "Si", "Si", "Si", "Si", "Ge", "Ge", "Ge", "Ge", "Ge", "Hf", "Ge", "Si", "Hf", "Si", "Si", "Si", "Hf", "Si", "Hf", "Si", "Si", "Si", "Hf", "Si", "Hf", "Hf", "Si", "Hf", "Si", "Hf", "Hf", "Si", "Si", "Si", "Hf", "Hf", "Si", "Si", "Si", "Si", "Si", "Hf", "Hf", "Hf", "Hf", "Hf", "Hf", "Hf", "Hf", "Hf", "Hf", "Si", "Si", "Si", "Si", "Si", "Cu", "Cu", "Cu", "Cu", "Cu", "Si", "Si", "Si", "Si", "Si", "Hf", "Hf", "Hf", "Hf", "Hf", "Hf", "Hf", "Hf", "Hf", "Hf", "Si", "Si", "Si", "Si", "Si"], "cartesian_positions_angstrom": [[6.602, 6.69, -13.617], [0.11, 2.465, -13.644], [6.405, 9.509, -13.628], [1.889, 4.389, -13.558], [4.745, 4.815, -13.596], [5.034, 2.022, -13.577], [0.329, 11.417, -13.571], [3.234, 0.086, -13.575], [3.42, 9.079, -13.515], [1.608, 7.184, -13.523], [6.73, 4.112, -11.896], [1.999, 1.71, -11.818], [5.487, 8.374, -11.8], [5.187, 11.059, -11.77], [6.938, 1.304, -11.791], [3.799, 3.797, -11.656], [3.595, 6.45, -11.639], [0.325, 8.789, -11.64], [2.234, 10.81, -11.61], [0.894, 5.949, -11.596], [6.654, 6.606, -10.629], [3.605, 9.072, -10.508], [4.43, 1.704, -10.51], [0.104, 2.752, -9.947], [0.193, 11.533, -9.973], [6.02, 9.817, -9.381], [2.75, 5.864, -9.097], [1.774, 9.536, -9.106], [2.19, 1.837, -9.051], [5.172, 5.943, -8.799], [6.008, 1.977, -8.759], [2.12, 3.913, -7.73], [5.813, 7.984, -7.69], [5.94, 11.624, -7.614], [1.962, 11.589, -7.653], [1.959, 7.674, -7.63], [5.882, 4.004, -7.523], [3.941, -0.025, -6.266], [3.938, 3.911, -6.173], [3.896, 7.886, -6.232], [0.024, -0.015, -6.208], [0.099, 3.956, -6.287], [-0.035, 7.816, -6.287], [3.921, 1.96, -4.852], [3.921, 5.881, -4.852], [3.921, 9.802, -4.852], [0.0, 1.96, -4.852], [0.0, 5.881, -4.852], [0.0, 9.802, -4.852], [5.881, 9.802, -3.465], [5.881, 1.96, -3.465], [5.881, 5.881, -3.465], [1.96, 9.802, -3.465], [1.96, 1.96, -3.465], [1.96, 5.881, -3.465], [5.881, 0.0, -2.079], [5.881, 3.921, -2.079], [5.881, 7.841, -2.079], [1.96, 0.0, -2.079], [1.96, 3.921, -2.079], [1.96, 7.841, -2.079], [0.0, 7.841, -0.693], [0.0, 0.0, -0.693], [0.0, 3.921, -0.693], [3.921, 7.841, -0.693], [3.921, 0.0, -0.693], [3.921, 3.921, -0.693], [0.0, 9.802, 0.693], [0.0, 1.96, 0.693], [0.0, 5.881, 0.693], [3.921, 9.802, 0.693], [3.921, 1.96, 0.693], [3.921, 5.881, 0.693], [1.96, 5.881, 2.079], [1.96, 9.802, 2.079], [1.96, 1.96, 2.079], [5.881, 5.881, 2.079], [5.881, 9.802, 2.079], [5.881, 1.96, 2.079], [1.96, 7.841, 3.465], [1.96, 0.0, 3.465], [1.96, 3.921, 3.465], [5.881, 7.841, 3.465], [5.881, 0.0, 3.465], [5.881, 3.921, 3.465], [3.921, 3.921, 4.852], [3.921, 7.841, 4.852], [3.921, 0.0, 4.852], [7.841, 3.921, 4.852], [7.841, 7.841, 4.852], [7.841, 0.0, 4.852], [3.951, 5.891, 6.291], [3.921, 9.781, 6.268], [4.021, 1.956, 6.151], [7.758, 5.866, 6.308], [7.817, 9.808, 6.158], [7.935, 1.974, 6.25], [1.937, 6.08, 7.582], [5.95, 9.609, 7.614], [1.867, 9.769, 7.571], [2.16, 2.026, 7.619], [5.895, 1.989, 7.61], [5.826, 5.814, 7.854], [5.796, 11.668, 8.818], [1.621, 11.653, 9.042], [2.121, 4.333, 9.169], [1.613, 7.927, 9.112], [6.173, 7.799, 9.291], [0.198, 2.2, 9.415], [5.603, 3.749, 9.271], [3.889, 8.529, 9.718], [3.456, 2.193, 10.067], [3.755, 11.01, 10.021], [0.216, 4.674, 10.737], [6.936, 11.918, 10.936], [0.21, 7.282, 11.584], [1.467, 2.875, 11.788], [3.276, 4.93, 11.901], [0.002, 9.908, 11.769], [3.05, 7.643, 11.808], [6.058, 5.439, 11.83], [1.73, 0.18, 11.854], [4.618, 0.609, 11.872], [4.924, 9.574, 11.977], [6.373, 2.662, 11.874], [2.074, 6.528, 13.708], [0.292, 4.624, 13.691], [6.861, 8.826, 13.686], [3.427, 2.27, 13.659], [1.851, 9.286, 13.688], [0.504, 1.806, 13.702], [3.624, 11.194, 13.728], [5.212, 4.21, 13.722], [4.957, 6.993, 13.722], [6.553, 11.629, 13.705], [3.063, 7.685, 15.564], [6.216, 5.363, 15.559], [4.631, 0.641, 15.544], [-0.057, 10.034, 15.553], [1.5, 2.99, 15.542], [4.879, 9.594, 15.571], [0.19, 7.248, 15.581], [6.424, 2.562, 15.547], [1.73, 0.188, 15.574], [3.297, 4.908, 15.578], [0.3, 4.585, 17.357], [3.43, 2.24, 17.345], [1.858, 9.29, 17.363], [4.993, 6.936, 17.379], [6.566, 11.64, 17.352], [2.142, 6.601, 17.48], [5.28, 4.253, 17.464], [3.704, 11.311, 17.46], [6.842, 8.953, 17.466], [0.562, 1.9, 17.45], [0.063, 7.227, 18.664], [3.203, 4.866, 18.657], [1.629, 0.169, 18.634], [4.767, 9.58, 18.651], [6.34, 2.516, 18.643], [2.688, 10.199, 19.827], [5.823, 7.85, 19.838], [4.271, 3.134, 19.831], [7.392, 0.779, 19.827], [1.13, 5.488, 19.829], [4.532, 0.452, 19.932], [7.669, 9.863, 19.938], [6.109, 5.158, 19.936], [1.403, 2.799, 19.933], [2.966, 7.514, 19.94], [-0.051, 7.21, 21.723], [3.107, 4.834, 21.723], [1.528, 0.137, 21.719], [4.625, 9.558, 21.742], [6.239, 2.478, 21.733], [1.773, 9.122, 21.745], [4.886, 6.757, 21.737], [3.332, 2.047, 21.748], [6.445, 11.455, 21.745], [0.184, 4.396, 21.732]]}}], "notes_on_the_results": {"notes": ["in its cell the two crystals have mixed, so the interface isn't abrupt: the barrier there is that of the mixed layer found, and not of the contact's own crystal and face, and the interface energy includes the heat of that reaction, as far as this thin cell and short search let it go", "the search could add or remove atoms at the chemical potentials given, as if from a reservoir, and the interface energy includes what that gained; had the two crystals been their only source, with pure elements left over, the same cells would give 1.81 J/m², or less if those elements reacted in turn"]}, "run_times": ["structure search with the learned potential PET-MAD, 2 runs (180 to 187 atoms): 573 to 1,099 s each on 16 vCPUs (AMD EPYC, Intel Xeon).", "r²SCAN relaxation in our DFT code (180 atoms): 1,098 s on 16 vCPUs (Intel Xeon).", "r²SCAN single point in our DFT code (180 atoms): 921 s on 16 vCPUs (AMD EPYC)."]}